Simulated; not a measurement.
{"formula": "YNiSb", "space_group": "F-43m", "property": "relaxed structure and ground state", "method": {"name": "LDA", "program": "dft", "in_general": "The crystal is relaxed with density functional theory in a plane-wave PAW code, using LDA, the local density approximation, with spin. DFT starts from a learned potential's guess (PET-MAD or PET-OMat) where that lies near the starting structure, and from the starting structure too where the guess goes far. A few collinear magnetic orders are tried wherever a moment survives, and the relaxation keeps the starting symmetry unless such an order lowers it. All this is at 0 K, for perfectly ordered crystals, without zero-point energy, spin–orbit coupling, a Hubbard U or long-range dispersion forces.", "caveats": ["Its PAW files were made for PBE, and in tests two programs' LDA formation energies typically differed by 0.01 eV per atom, and by 0.02 in oxides."]}, "structure": {"cell": {"a": 6.211}, "sites": [["Y", "4a", 0, 0, 0], ["Ni", "4c", 0.25, 0.25, 0.25], ["Sb", "4b", 0.5, 0.5, 0.5]], "relaxed_in": "LDA", "starting_structure": "a measured one from the Crystallography Open Database", "before_relaxation": {"space_group": "F-43m", "cell": {"a": 6.312}, "sites": [["Y", "4a", 0, 0, 0], ["Ni", "4c", 0.25, 0.25, 0.25], ["Sb", "4b", 0.5, 0.5, 0.5]]}}, "values": {"volume_Å3_per_atom": 19.96, "density_g_per_cm3": 7.47, "formation_energy_eV_per_atom": -0.989, "band_gap_eV": 0.31, "least_direct_gap_eV": 1.28, "magnetic_order": "none"}, "measured": ["Measured at an unlisted temperature: a = 6.312 Å (Proc. Rare Earth Res. Conf., 11th 2, 642, 1974; COD 1523479). The relaxed volume is 4.7% smaller."], "notes_on_the_results": {"notes": ["Relaxed YNiSb: space group F-43m, 3 atoms in the primitive cell, 19.96 Å³ per atom, 7.47 g/cm³", "Neighbours: Y has 4 Ni at 2.69 Å and 6 Sb at 3.11 Å. Ni has 4 Y at 2.69 Å and 4 Sb at 2.69 Å. Sb has 4 Ni at 2.69 Å and 6 Y at 3.11 Å.", "Formation energy: −0.989 eV per atom, from hcp Y (space group P6_3/mmc), ferromagnetic fcc Ni (space group Fm-3m) and rhombohedral Sb (space group R-3m).", "Magnetism: no moments survive from a start with parallel spins.", "Band gap (LDA): 0.31 eV, indirect, from Γ to X. The least direct gap is 1.28 eV, at a point near k = (0.17, 0.06, 0). Here k is in the reciprocal axes of the conventional cell."]}, "run_times": {"this_calculation": ["LDA single point, 5 runs (3 atoms): from 1 s (6×6×6 k-mesh, spin-polarised, light settings) to 4 s (5×5×5 k-mesh, spin-polarised) on 4 vCPUs, summing to 11 s.", "LDA relaxation (3 atoms, 7×7×7 k-mesh, 4 steps): 6 s on 4 vCPUs (Intel Xeon).", "LDA single point with band energies, 3 runs (3 atoms, 7×7×7 k-mesh): from 1 s (bands at 11 k-points) to 2 s (bands at 15 k-points) on 4 vCPUs, summing to 5 s.", "Together these used 88 vCPU-seconds."]}}